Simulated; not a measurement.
{"material": "amorphous SiO₂/largely crystalline HfO₂ with an oxide layer of 50% Sr and 50% Zr", "family": "dipole layers between amorphous silica and largely crystalline hafnia", "design": {"dopant": "Zr", "codopant": "Sr", "share": 50}, "added_cations_1e14_per_cm2": {"Sr": 3.63, "Zr": 3.63}, "method": "Learned potentials made this structure. NEP89 quenched the two films, and PET-MAD relaxed them, and then, with every mass set to 25 u, melted the middle of the stack at 5000 K, held it at 3200 K for 4.5 ps, cooled it to 1400 K in 9 ps and then to 100 K, and relaxed it. r²SCAN at 500 eV (PAW, Γ point, dipole correction) then relaxed it for up to 12 steps, towards 0.12 eV/Å. Atoms tagged 0 stayed where the potentials put them, and those tagged 2 moved as one body. The undoped stacks' and crystalline oxides' values were calculated beforehand in the DFT code, with the same PAW files. A threshold shift is the vacuum step of a blank, which is the same stack with a layer of HfO₂, less this stack's.", "check_against_measurements": "This method missed its check: for six elements, differences between mean shifts were 0.32 V off, where 0.25 was allowed and predicting no change gives 0.44. That supports a large change's direction, and not its size. The other quantities are unchecked. Measured with Sr alone, in other stacks: the most negative of five caps of unknown dose (Kirsch et al., Applied Physics Letters, 2008), whose shifts were 0.25 to 0.6 V in size (Sivasubramani et al., VLSI Symposium 2007). No measured shift was compared for Zr.", "limits": "There is no silicon channel, gate metal or fixed charge, and the layer was put at the interface by hand. The potentials have no explicit long-range electrostatics. PET-MAD's energies favour large dipoles more than r²SCAN's do, so it probably exaggerates differences between layers. The slab's free faces can set its gap. The melt's height is fixed by an assumed volume for each oxide, which the added thickness mostly repeats.", "note": "This is one small glass. Its step scatters from glass to glass by 0.6 to 1.2 V, depending on the layer, so only the mean of many is a prediction. A state's shares are as the DFT code divides it among the atoms, and another division would give other shares.", "zero_of_the_shifts": "The blank only adds HfO₂ to HfO₂, which should shift nothing, yet its vacuum step lies 0.26 ± 0.05 V from that of the stack with no layer, for an unknown cause. So the zero of these shifts is unsure by about that much, and those from the blank were mostly more negative than the measured ones.", "threshold_shift_of_all_cells_V": {"mean": -0.602, "standard_error": 0.078, "cells": 128, "mean_from_the_stack_with_no_layer": -0.338}, "r2SCAN": {"vacuum_step_hafnia_less_silica_eV": -0.936, "slab_gap_eV": 4.053, "highest_filled_state_shares": {"O": 0.93, "Si": 0.0, "Hf": 0.06, "Zr": 0.0, "Sr": 0.01}, "lowest_empty_state_shares": {"O": 0.42, "Si": 0.0, "Hf": 0.57, "Zr": 0.01, "Sr": 0.0}, "threshold_shift_V": -0.118, "largest_force_left_eV_per_angstrom": 0.073, "dopants": {"Sr": {"effective_coordination_number": 4.63, "oxygen_bond_angstrom": 2.543, "share_of_its_oxygens_on_Si": 0.25, "share_of_its_oxygens_on_Hf": 0.56}, "Zr": {"effective_coordination_number": 5.19, "oxygen_bond_angstrom": 2.077, "share_of_its_oxygens_on_Si": 0.32, "share_of_its_oxygens_on_Hf": 0.53}}, "Si_O_Si_bridges": 46, "oxygens_on_one_Si": 5, "O_O_bonds": 0}, "structure_from_the_learned_potentials": {"cell_angstrom": [10.5, 10.5, 29.0], "elements": "O Si O O O Si Si Si Si O O Si O O Si O O Si O O O Si O O O O O Si Si Si O O O O O Si O Si O Si O O O Si Si O O O Si Si O O Si O Si O O O O O O Si O O Si O O O O O O Si Hf O O Hf O Hf O Hf O O Hf O Hf O O O O O Hf Hf Hf O O Hf O O O Hf O Hf O Hf O O O O Hf Hf Hf Hf O Hf O O O Hf O O O O O Hf O Hf O O O O Hf O O O O Hf O O O O O Hf O O O O Zr O O O O O O Zr O O Zr Sr Sr Sr Zr O O Sr", "tags": "00010110100001111010110111100011010001011100000110011110100001100101011122221121112222111111222122112222111122111222211221212211111221112122221111111111111111111111", "positions_angstrom": [[9.705, 2.914, 5.141], [5.353, 4.503, 6.552], [2.316, 9.972, 5.666], [6.272, 3.426, 10.271], [0.91, 6.389, 7.481], [9.314, 6.192, 11.88], [4.925, 0.156, 12.87], [0.956, 6.766, 5.882], [1.588, 7.118, 11.476], [6.154, 0.969, 7.747], [7.594, 1.298, 5.579], [10.492, 2.656, 8.291], [0.578, 3.699, 7.196], [7.497, 8.526, 10.169], [4.99, 2.601, 10.801], [2.32, 4.864, 9.397], [2.151, 9.996, 9.96], [9.18, 1.547, 5.917], [5.437, 9.944, 9.733], [6.654, 5.392, 6.172], [1.445, 3.321, 11.336], [2.335, 9.953, 11.548], [1.204, 1.643, 8.669], [1.038, 0.029, 12.345], [5.832, 9.418, 12.198], [5.8, 9.255, 20.187], [9.826, 4.63, 11.965], [7.882, 5.614, 7.178], [3.874, 9.891, 6.202], [2.011, 6.292, 8.667], [0.137, 7.135, 12.171], [6.358, 6.161, 9.852], [5.508, 2.968, 6.035], [1.48, 7.233, 9.877], [10.183, 0.298, 5.568], [0.75, 9.684, 6.131], [4.953, 0.424, 5.499], [7.671, 7.093, 9.501], [9.308, 1.839, 7.516], [2.561, 4.413, 10.945], [10.161, 10.482, 10.158], [1.02, 2.968, 18.465], [0.666, 5.363, 5.059], [6.073, 1.426, 6.181], [3.725, 6.947, 6.364], [9.153, 5.271, 6.333], [5.13, 4.514, 8.173], [3.967, 3.754, 11.3], [10.337, 3.338, 11.169], [10.303, 4.247, 5.874], [4.221, 5.457, 5.907], [9.939, 3.381, 9.614], [0.922, 0.079, 9.098], [7.6, 0.506, 11.007], [6.322, 4.644, 9.254], [3.804, 10.355, 7.766], [9.76, 1.992, 11.86], [2.442, 7.147, 5.428], [4.506, 8.368, 6.127], [0.769, 9.697, 7.764], [0.193, 8.203, 5.665], [6.647, 9.746, 10.779], [3.596, 0.312, 11.88], [7.91, 7.113, 7.828], [4.909, 0.551, 8.716], [2.468, 8.373, 12.044], [7.689, 4.542, 8.399], [4.335, 1.817, 9.543], [3.37, 6.848, 7.961], [5.483, 1.634, 12.004], [8.924, 6.451, 10.324], [10.009, 0.348, 11.755], [0.925, 6.599, 23.502], [0.916, 2.597, 21.934], [0.924, 5.122, 22.119], [4.422, 1.345, 23.515], [9.682, 8.969, 20.268], [5.75, 0.116, 18.776], [2.674, 5.449, 23.935], [2.687, 10.111, 18.034], [6.126, 4.005, 20.384], [4.681, 10.29, 17.108], [6.172, 4.009, 22.408], [6.174, 0.197, 23.941], [0.921, 1.342, 23.514], [7.92, 10.376, 22.12], [2.325, 0.564, 16.312], [2.663, 3.801, 20.332], [8.083, 5.216, 19.068], [6.315, 1.87, 19.372], [8.063, 7.034, 19.798], [4.493, 2.95, 19.717], [7.923, 6.598, 23.505], [4.419, 7.846, 21.927], [0.922, 10.377, 22.113], [8.227, 4.422, 14.089], [2.671, 2.639, 23.889], [7.918, 2.599, 21.929], [3.767, 8.206, 17.977], [4.35, 7.581, 19.833], [6.175, 7.888, 23.882], [7.922, 1.347, 23.513], [4.424, 10.374, 22.126], [2.672, 4.007, 22.413], [9.888, 3.728, 20.314], [3.788, 1.052, 19.143], [0.93, 0.153, 19.002], [8.428, 3.106, 17.624], [6.172, 9.26, 22.41], [9.672, 9.263, 22.399], [0.969, 8.03, 19.796], [9.35, 9.974, 18.356], [1.202, 5.386, 17.378], [4.423, 6.593, 23.51], [2.666, 7.891, 23.88], [9.665, 2.643, 23.891], [7.918, 7.848, 21.92], [0.464, 1.856, 19.947], [9.69, 0.381, 16.582], [9.674, 5.454, 23.933], [4.422, 5.122, 22.12], [6.867, 4.825, 15.482], [9.673, 7.894, 23.87], [1.149, 4.863, 19.348], [4.419, 2.595, 21.93], [2.671, 9.26, 22.405], [8.529, 8.031, 18.15], [3.656, 2.915, 15.328], [4.464, 4.017, 18.064], [9.902, 4.506, 15.08], [7.954, 1.639, 16.476], [9.674, 0.199, 23.93], [6.173, 5.447, 23.933], [4.004, 5.899, 15.865], [1.132, 8.483, 17.81], [7.927, 3.261, 19.598], [2.668, 0.197, 23.934], [2.735, 9.044, 20.269], [7.922, 5.126, 22.117], [0.925, 7.848, 21.916], [6.17, 2.64, 23.884], [9.671, 4.011, 22.414], [7.432, 3.404, 12.592], [5.995, 0.754, 14.087], [9.12, 10.352, 12.99], [8.252, 6.251, 13.062], [2.524, 6.895, 16.886], [10.31, 6.377, 19.707], [7.461, 0.015, 17.746], [2.075, 7.807, 15.256], [6.083, 6.764, 19.659], [5.952, 2.127, 16.382], [3.979, 10.011, 14.119], [4.363, 0.996, 15.568], [2.46, 5.788, 11.864], [2.505, 6.469, 19.562], [5.041, 4.13, 16.201], [9.058, 5.723, 16.958], [0.636, 9.749, 14.883], [4.05, 7.529, 13.928], [7.56, 1.508, 12.867], [9.134, 1.255, 19.54], [8.401, 2.225, 14.65], [1.185, 3.132, 16.086]]}, "structure_after_r2SCAN": {"cell_angstrom": [10.5, 10.5, 29.0], "elements": "O Si O O O Si Si Si Si O O Si O O Si O O Si O O O Si O O O O O Si Si Si O O O O O Si O Si O Si O O O Si Si O O O Si Si O O Si O Si O O O O O O Si O O Si O O O O O O Si Hf O O Hf O Hf O Hf O O Hf O Hf O O O O O Hf Hf Hf O O Hf O O O Hf O Hf O Hf O O O O Hf Hf Hf Hf O Hf O O O Hf O O O O O Hf O Hf O O O O Hf O O O O Hf O O O O O Hf O O O O Zr O O O O O O Zr O O Zr Sr Sr Sr Zr O O Sr", "tags": "00010110100001111010110111100011010001011100000110011110100001100101011122221121112222111111222122112222111122111222211221212211111221112122221111111111111111111111", "positions_angstrom": [[9.705, 2.914, 5.141], [5.353, 4.503, 6.552], [2.316, 9.972, 5.666], [6.311, 3.437, 10.275], [0.91, 6.389, 7.481], [9.393, 6.254, 11.85], [4.974, 0.3, 12.908], [0.956, 6.766, 5.882], [1.657, 7.152, 11.47], [6.154, 0.969, 7.747], [7.594, 1.298, 5.579], [10.492, 2.656, 8.291], [0.578, 3.699, 7.196], [7.474, 8.535, 10.216], [5.018, 2.636, 10.804], [2.287, 4.859, 9.385], [2.187, 10.003, 9.944], [9.18, 1.547, 5.917], [5.431, 9.937, 9.736], [6.654, 5.392, 6.172], [1.508, 3.297, 11.334], [2.42, 9.962, 11.528], [1.204, 1.643, 8.669], [1.135, 0.042, 12.352], [5.829, 9.486, 12.257], [6.162, 9.654, 20.266], [9.946, 4.695, 11.933], [7.882, 5.614, 7.178], [3.874, 9.891, 6.202], [2.011, 6.292, 8.667], [0.197, 7.219, 12.13], [6.372, 6.168, 9.854], [5.508, 2.968, 6.035], [1.534, 7.262, 9.87], [10.183, 0.298, 5.568], [0.75, 9.684, 6.131], [4.953, 0.424, 5.499], [7.677, 7.119, 9.51], [9.308, 1.839, 7.516], [2.578, 4.43, 10.93], [10.201, 10.494, 10.185], [1.405, 3.326, 18.579], [0.666, 5.363, 5.059], [6.073, 1.426, 6.181], [3.725, 6.947, 6.364], [9.153, 5.271, 6.333], [5.13, 4.514, 8.173], [4.008, 3.817, 11.248], [10.4, 3.364, 11.163], [10.303, 4.247, 5.874], [4.221, 5.457, 5.907], [9.972, 3.402, 9.614], [0.941, 0.077, 9.102], [7.536, 0.574, 11.017], [6.328, 4.652, 9.255], [3.804, 10.355, 7.766], [9.845, 2.019, 11.863], [2.442, 7.147, 5.428], [4.506, 8.368, 6.127], [0.769, 9.697, 7.764], [0.193, 8.203, 5.665], [6.631, 9.78, 10.812], [3.68, 0.316, 11.847], [7.91, 7.113, 7.828], [4.909, 0.551, 8.716], [2.576, 8.385, 12.032], [7.689, 4.542, 8.399], [4.369, 1.821, 9.561], [3.37, 6.848, 7.961], [5.47, 1.768, 12.095], [8.95, 6.485, 10.305], [10.106, 0.369, 11.788], [1.321, 6.983, 23.601], [1.312, 2.981, 22.032], [1.321, 5.506, 22.217], [4.819, 1.729, 23.613], [10.076, 9.353, 20.36], [6.128, 0.495, 18.848], [3.07, 5.833, 24.033], [3.082, 10.445, 18.178], [6.515, 4.374, 20.475], [5.035, 10.616, 17.201], [6.568, 4.393, 22.507], [6.571, 0.581, 24.039], [1.317, 1.726, 23.612], [8.317, 10.76, 22.218], [2.679, 0.903, 16.457], [3.055, 4.187, 20.427], [8.491, 5.579, 19.135], [6.703, 2.249, 19.428], [8.51, 7.393, 19.889], [4.882, 3.312, 19.824], [8.319, 6.982, 23.603], [4.815, 8.23, 22.025], [1.319, 10.761, 22.211], [8.457, 4.494, 14.105], [3.068, 3.023, 23.987], [8.314, 2.983, 22.027], [4.171, 8.516, 18.073], [4.764, 7.938, 19.932], [6.571, 8.272, 23.98], [8.318, 1.731, 23.611], [4.82, 10.758, 22.224], [3.069, 4.391, 22.511], [10.274, 4.09, 20.409], [4.185, 1.414, 19.252], [1.312, 0.532, 19.097], [8.76, 3.446, 17.675], [6.568, 9.644, 22.508], [10.068, 9.647, 22.497], [1.354, 8.381, 19.912], [9.752, 10.346, 18.444], [1.492, 5.745, 17.482], [4.819, 6.977, 23.608], [3.062, 8.275, 23.978], [10.061, 3.027, 23.989], [8.314, 8.232, 22.018], [0.847, 2.216, 20.058], [10.089, 0.756, 16.667], [10.07, 5.838, 24.031], [4.818, 5.506, 22.218], [7.169, 5.032, 15.517], [10.069, 8.278, 23.968], [1.502, 5.221, 19.458], [4.815, 2.979, 22.028], [3.067, 9.644, 22.503], [8.966, 8.381, 18.238], [3.968, 3.207, 15.401], [4.83, 4.337, 18.144], [10.13, 4.647, 15.101], [8.304, 1.946, 16.553], [10.07, 0.583, 24.029], [6.569, 5.831, 24.031], [4.325, 6.197, 15.955], [1.541, 8.85, 17.929], [8.309, 3.626, 19.673], [3.064, 0.581, 24.032], [3.126, 9.409, 20.353], [8.318, 5.51, 22.216], [1.321, 8.232, 22.014], [6.566, 3.024, 23.982], [10.067, 4.395, 22.512], [7.564, 3.482, 12.615], [6.145, 0.826, 14.105], [9.164, 10.406, 12.976], [8.36, 6.308, 13.049], [2.876, 7.208, 17.036], [10.686, 6.739, 19.899], [7.852, 0.356, 17.832], [2.388, 8.078, 15.386], [6.511, 7.164, 19.784], [6.281, 2.39, 16.412], [3.997, 10.326, 14.19], [4.661, 1.283, 15.639], [2.454, 5.785, 11.853], [2.869, 6.826, 19.619], [5.344, 4.416, 16.265], [9.314, 5.978, 16.944], [1.112, 10.086, 15.032], [4.3, 7.793, 14.003], [7.668, 1.588, 12.88], [9.516, 1.631, 19.626], [8.599, 2.34, 14.64], [1.509, 3.432, 16.197]]}, "run_times": ["melt and quench of 2 cells with the learned potential PET-MAD, 64 runs (164 atoms): 3,184 to 4,962 s each on 4 vCPUs (AMD EPYC, Intel Xeon).", "r²SCAN relaxation, 128 runs (164 atoms): 120 to 1,260 s each on 16 vCPUs (AMD EPYC, Intel Xeon).", "HSE06 single point, 4 runs (164 atoms): 461 to 1,024 s each on 16 vCPUs (AMD EPYC, Intel Xeon)."]}